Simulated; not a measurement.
{"formula": "BaCoIrGe2", "space_group": "I-4m2", "property": "Mössbauer parameters", "of": {"nucleus": "193Ir"}, "method": {"name": "r²SCAN", "program": "dft", "known_error": "These runs use the DFT code's usual PAW data, as the ground state did."}, "notes": ["The hyperfine field rests on the calculated magnetic order, leaves out its orbital and dipolar parts, which can be as large, and isn't given as a value. It has hardly been tested at this nucleus, and may be several times off.", "Spin–orbit coupling is left out, which can move the gradients at and beside Ir. In our tests it moved some heavy elements' by next to nothing, and Bi's in Bi₂Se₃ by over half.", "The gradients are those of the magnetic state, whose order, uneven filling of the orbitals or slight distortion can give a site a gradient or an asymmetry that the structure's symmetry forbids.", "The remaining notes are on the crystal's structure and ground state.", "r²SCAN puts the magnetic metals Cr, Fe and Co too low in energy beside many of their compounds, so one that has been made can seem unstable, most of all where that element is among its competing phases."], "caution": "The crystal's structure or ground state is in some doubt; see the notes after the results.", "values": {"sites": {"Ir": {"isomer_shift_mm_per_s": 0.06, "quadrupole_splitting_mm_per_s": 1.6, "Vzz_1e21_V_per_m2": 10.3, "asymmetry": 0.09, "Vzz_axis": "along c", "contact_hyperfine_field_T": null}}}, "structure": {"cell": {"a": 4.092, "c": 12.326}, "sites": [["Ba", "2a", 0, 0, 0], ["Co", "2c", 0, 0.5, 0.25], ["Ir", "2d", 0, 0.5, 0.75], ["Ge", "4e", 0, 0, 0.3503]], "relaxed_in": "r²SCAN", "starting_structure": "a calculated one from the Open Quantum Materials Database"}, "ground_state": {"method": "r²SCAN", "program": "dft", "energy_above_hull_meV_per_atom": 40, "magnetic_order": "antiferromagnetic", "kind_of_order_is_decided_in_this_method": false}, "notes_on_the_results": {"notes": ["The parameters are for atoms at rest. Velocities are for the γ ray of 73 keV. The splitting has the sign of eQVzz, for the ground level's tabulated quadrupole moment Q of +751 mb (Stone, IAEA, INDC(NDS)-0833, 2021).", "At Ir the calculation gives a contact hyperfine field of size 0.4 T.", "By Löwdin's projections in the DFT code, Ir's d orbitals hold 8.09 electrons, and dxy + dx²−y² − (dxz + dyz)/2 − dz² is −0.17, with z along the axis of Vzz. These counts move charge from anions to cations, so they compare only between sites with like neighbours, and to about 0.03 electron. A positive imbalance makes Vzz more positive, but uneven p orbitals, which aren't counted, often outweigh it.", "The isomer shift is against Ir metal, from the density at the nucleus by a straight line that is fitted to the measured shifts of 7 sites. So few sites make the known error itself unsure, and five of them are complex ions, which we calculated in salts of our own choice.", "The remaining notes are on the crystal's structure and ground state.", "The magnetic order is undecided, since the lowest states are too close to rank with confidence. Only some starts reach its moments, and DFT often gives such a metal moments that the real one lacks, so this one's may not be real."]}, "run_times": {"this_property": ["r²SCAN single point with electric field gradients (10 atoms, 1,920 k-points, spin-polarised): 6.0 min on 16 vCPUs (Intel Xeon).", "r²SCAN single point with electric field gradients on a coarser k-mesh as a check (10 atoms, 972 k-points, spin-polarised): 3.1 min on 16 vCPUs (Intel Xeon).", "r²SCAN single point (10 atoms, 576 k-points, spin-polarised): 87 s on 16 vCPUs (AMD EPYC).", "Together these used 2.8 vCPU-hours."]}}